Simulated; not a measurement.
{"formula": "Y6P2TeS3", "space_group": "C2/m", "property": "electric field gradients and quadrupole couplings", "method": {"name": "r²SCAN", "program": "dft", "known_error": "In our tests on 74 crystals, 83 quadrupole couplings of various elements lay typically 10% from the measured ones, and within 25% four times in five, though small ones can be far off."}, "notes": ["The gradients are for atoms at rest. Vzz is the tensor's principal value of largest size. A coupling is the size of eQVzz/h, for the isotope's tabulated quadrupole moment Q (Stone, IAEA, INDC(NDS)-0833, 2021). A site's number counts its element's sites in the structure's order.", "Spin–orbit coupling is left out, which can move the gradients at and beside Te. In our tests it moved some heavy elements' by next to nothing, and Bi's in Bi₂Se₃ by over half."], "caution": "Some of these results are doubtful; see the notes after them.", "values": {"sites": {"Y1": {"Vzz_1e21_V_per_m2": 0.91, "asymmetry": 0.53}, "Y2": {"Vzz_1e21_V_per_m2": -0.72, "asymmetry": 0.85}, "Y3": {"Vzz_1e21_V_per_m2": -0.2, "asymmetry": 0.22}, "P": {"Vzz_1e21_V_per_m2": 0.53, "asymmetry": 0.38}, "Te": {"Vzz_1e21_V_per_m2": -2.11, "asymmetry": 0.99}, "S1": {"Vzz_1e21_V_per_m2": 1.96, "asymmetry": 0.37, "Vzz_axis": "towards a neighbouring Y", "isotope": "33S", "quadrupole_coupling_size_MHz": 3.29, "highest_NQR_line_MHz": 1.68}, "S2": {"Vzz_1e21_V_per_m2": -1.6, "asymmetry": 0.2, "Vzz_axis": "at 28° to its shortest bond (to Y)", "isotope": "33S", "quadrupole_coupling_size_MHz": 2.68, "highest_NQR_line_MHz": 1.35}}}, "structure": {"cell": {"a": 17.492, "b": 4.017, "c": 8.091, "beta": 102.58}, "sites": [["Y", "4i", 0.1697, 0, 0.5777], ["Y", "4i", 0.1769, 0, 0.1038], ["Y", "4i", 0.4947, 0, 0.7198], ["P", "4i", 0.3325, 0, 0.6647], ["Te", "2a", 0, 0, 0], ["S", "2c", 0, 0, 0.5], ["S", "4i", 0.3373, 0, 0.165]], "relaxed_in": "r²SCAN", "starting_structure": "a calculated one from the Alexandria database"}, "ground_state": {"method": "r²SCAN", "program": "dft", "energy_above_hull_meV_per_atom": 49, "magnetic_order": "none"}, "notes_on_the_results": {"notes": ["By Löwdin's projections, S1's p orbital along the axis of Vzz holds 1.57 electrons, and the two across it 1.57 each on average; S2's p orbital along the axis of Vzz holds 1.61 electrons, and the two across it 1.60 each on average. These counts move charge from anions to cations, so they compare only between sites with like neighbours, and to about 0.03 electron. In our tests an imbalance of under 0.2 electron followed the gradient poorly.", "At Y1, Y2, Y3, P and Te, a coarser mesh of k-points may change the gradient by up to a quarter, or by 0.04 × 10²¹ V/m² where it is small.", "Where the asymmetry is near 1, Vzz's sign and axis say little."]}, "run_times": {"this_property": ["r²SCAN single point with electric field gradients, 2 runs (12 atoms): 10 s (288 k-points) and 21 s (756 k-points) on 16 vCPUs (AMD EPYC).", "r²SCAN single point (12 atoms, 288 k-points): 17 s on 16 vCPUs (AMD EPYC).", "Together these used 13 vCPU-minutes."]}}